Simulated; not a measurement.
{"formula": "Ca2Ni2Zn", "space_group": "C2/c", "property": "Bader charges", "method": {"name": "r²SCAN, with Bader's analysis of the density", "program": "our DFT code", "known_error": "In our tests on over 100 crystals, our DFT code's and VASP's mean charges of an element differed by 0.01 e in the median, and by about 0.3 e at most, in perchlorates, where our DFT code's match a calculation with all the electrons."}, "notes": ["A Bader charge is not an oxidation state: in a salt it's usually smaller, and in an alloy it also counts how the atoms share the space.", "Our own script averages the atoms' charges, and gives any maximum of the density on a bond between two like atoms of a non-metal or metalloid to those atoms.", "Electrons between the atoms, as in an electride, count as an atom's unless the density has a maximum there."], "structure": {"cell": {"a": 9.271, "b": 5.524, "c": 7.607, "beta": 102.6}, "sites": [["Ca", "8f", 0.1486, 0.1372, 0.1471], ["Ni", "8f", 0.1367, 0.3598, 0.5054], ["Zn", "4e", 0, 0.6099, 0.25]], "relaxed_in": "r²SCAN", "starting_structure": "a calculated one from the Alexandria database"}, "values": {"mean_charges_e": {"Ca": 1.28, "Ni": -1.01, "Zn": -0.53}, "mean_basin_volumes_Å3": {"Ca": 14.4, "Ni": 22.1, "Zn": 21.9}}, "ground_state": {"method": "r²SCAN", "program": "our DFT code", "energy_above_hull_meV_per_atom": 6, "magnetic_order": "none"}, "notes_on_the_results": {"notes": ["The remaining notes are on the crystal's structure and ground state.", "The crystal lies 6 meV per atom above another structure of this formula, one from OQMD in space group Immm."]}, "run_times": {"this_property": ["Our DFT code, r²SCAN single point with Bader charges (10 atoms, 486 k-points): 24 s on 16 vCPUs (Intel Xeon)."]}}